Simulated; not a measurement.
{"formula": "SrB2S4", "space_group": "P2_1/c", "property": "shifts of the vibrations at Γ with pressure", "method": {"name": "harmonic modes at Γ, from force constants by perturbation theory in r²SCAN, in cells with 2% less and more volume, with the shape and atoms relaxed", "program": "The DFT code, with our own scripts for the modes and their slopes", "known_error": "In our tests on 14 insulators without moments, half of 62 measured slopes, all under 10 cm⁻¹ per GPa, were met within 0.4, and nine in ten within 1.1."}, "notes": ["A Grüneisen parameter is −d ln ν/d ln V, and a slope is that times the frequency over the bulk modulus, both at zero pressure and 0 K.", "Under 50 cm⁻¹ neither a Grüneisen parameter nor a slope counts as a value, since a small error in the forces can change them much.", "In our tests, two codes' Grüneisen parameters differed by up to 0.15 for lines above 170 cm⁻¹, and mostly by up to 0.4 for those from 90 to 150, and none under 90 was compared. For a line near 90 cm⁻¹ that pressure softens fast, they were −5.9 and −4.4.", "Polar modes are taken at their transverse frequencies.", "The cell's angles change too, so the axes' changes needn't add up to the volume's.", "The remaining notes are on the crystal's structure and ground state.", "The gap in r²SCAN is typically 20 to 30% too narrow, by our tests."], "structure": {"cell": {"a": 6.512, "b": 14.204, "c": 6.12, "beta": 109.98}, "sites": [["Sr", "4e", 0.1889, 0.1032, 0.3043], ["B", "4e", 0.2709, 0.7278, 0.8202], ["B", "4e", 0.4657, 0.5839, 0.5689], ["S", "4e", 0.0857, 0.7389, 0.0062], ["S", "4e", 0.2673, 0.0075, 0.8563], ["S", "4e", 0.3708, 0.5998, 0.8301], ["S", "4e", 0.4724, 0.1957, 0.0609]], "relaxed_in": "r²SCAN", "starting_structure": "a measured one from the Crystallography Open Database"}, "values": {"highest_mode_slope_cm-1_per_GPa": 7.2, "highest_mode_gruneisen_parameter": 0.45, "least_gruneisen_parameter_of_modes_from_50_cm-1": 0.09, "modes": [{"frequency_cm-1": 48, "symmetry": "Ag", "allowed_in": "Raman", "gruneisen_parameter": null, "slope_cm-1_per_GPa": null, "kinetic_energy_and_motion": "S 48%, Sr 45%"}, {"frequency_cm-1": 56, "symmetry": "Au", "allowed_in": "infrared", "gruneisen_parameter": 1.9, "slope_cm-1_per_GPa": 2.2, "kinetic_energy_and_motion": "Sr 52%, S 43%"}, {"frequency_cm-1": 62, "symmetry": "Ag", "allowed_in": "Raman", "gruneisen_parameter": 1.8, "slope_cm-1_per_GPa": 2.3, "kinetic_energy_and_motion": "Sr 64%, S 32%"}, {"frequency_cm-1": 72, "symmetry": "Bg", "allowed_in": "Raman", "gruneisen_parameter": 2.4, "slope_cm-1_per_GPa": 3.6, "kinetic_energy_and_motion": "Sr 78%, S 20%"}, {"frequency_cm-1": 77, "symmetry": "Au", "allowed_in": "infrared", "gruneisen_parameter": 0.9, "slope_cm-1_per_GPa": 1.4, "kinetic_energy_and_motion": "Sr 87%"}, {"frequency_cm-1": 85, "symmetry": "Bg", "allowed_in": "Raman", "gruneisen_parameter": 1.1, "slope_cm-1_per_GPa": 1.8, "kinetic_energy_and_motion": "Sr 97%"}, {"frequency_cm-1": 88, "symmetry": "Bu", "allowed_in": "infrared", "gruneisen_parameter": 1.3, "slope_cm-1_per_GPa": 2.4, "kinetic_energy_and_motion": "Sr 57%, S 40%"}, {"frequency_cm-1": 91, "symmetry": "Ag", "allowed_in": "Raman", "gruneisen_parameter": 1.8, "slope_cm-1_per_GPa": 3.4, "kinetic_energy_and_motion": "Sr 90%"}, {"frequency_cm-1": 98, "symmetry": "Bu", "allowed_in": "infrared", "gruneisen_parameter": 1.5, "slope_cm-1_per_GPa": 3.0, "kinetic_energy_and_motion": "Sr 68%, S 27%"}, {"frequency_cm-1": 103, "symmetry": "Bg", "allowed_in": "Raman", "gruneisen_parameter": 1.5, "slope_cm-1_per_GPa": 3.2, "kinetic_energy_and_motion": "Sr 82%, S 17%"}, {"frequency_cm-1": 110, "symmetry": "Au", "allowed_in": "infrared", "gruneisen_parameter": 1.2, "slope_cm-1_per_GPa": 2.8, "kinetic_energy_and_motion": "Sr 56%, S 41%"}, {"frequency_cm-1": 115, "symmetry": "Au", "allowed_in": "infrared", "gruneisen_parameter": 2.6, "slope_cm-1_per_GPa": 6.2, "kinetic_energy_and_motion": "S 53%, Sr 38%"}, {"frequency_cm-1": 122, "symmetry": "Bu", "allowed_in": "infrared", "gruneisen_parameter": 1.1, "slope_cm-1_per_GPa": 2.9, "kinetic_energy_and_motion": "Sr 48%, S 47%"}, {"frequency_cm-1": 125, "symmetry": "Ag", "allowed_in": "Raman", "gruneisen_parameter": 0.3, "slope_cm-1_per_GPa": 0.8, "kinetic_energy_and_motion": "S 63%, Sr 25%"}, {"frequency_cm-1": 129, "symmetry": "Ag", "allowed_in": "Raman", "gruneisen_parameter": 1.2, "slope_cm-1_per_GPa": 3.3, "kinetic_energy_and_motion": "S 53%, Sr 45%"}, {"frequency_cm-1": 134, "symmetry": "Au", "allowed_in": "infrared", "gruneisen_parameter": 1.2, "slope_cm-1_per_GPa": 3.2, "kinetic_energy_and_motion": "S 77%"}, {"frequency_cm-1": 140, "symmetry": "Bg", "allowed_in": "Raman", "gruneisen_parameter": 1.2, "slope_cm-1_per_GPa": 3.5, "kinetic_energy_and_motion": "S 77%, Sr 16%"}, {"frequency_cm-1": 145, "symmetry": "Bu", "allowed_in": "infrared", "gruneisen_parameter": 1.7, "slope_cm-1_per_GPa": 5.0, "kinetic_energy_and_motion": "S 54%, Sr 38%"}, {"frequency_cm-1": 149, "symmetry": "Bg", "allowed_in": "Raman", "gruneisen_parameter": 0.5, "slope_cm-1_per_GPa": 1.6, "kinetic_energy_and_motion": "S 85%"}, {"frequency_cm-1": 162, "symmetry": "Ag", "allowed_in": "Raman", "gruneisen_parameter": 0.9, "slope_cm-1_per_GPa": 2.9, "kinetic_energy_and_motion": "S 74%, Sr 23%"}, {"frequency_cm-1": 166, "symmetry": "Bg", "allowed_in": "Raman", "gruneisen_parameter": 1.1, "slope_cm-1_per_GPa": 3.8, "kinetic_energy_and_motion": "S 85%"}, {"frequency_cm-1": 175, "symmetry": "Bu", "allowed_in": "infrared", "gruneisen_parameter": 0.56, "slope_cm-1_per_GPa": 2.0, "kinetic_energy_and_motion": "S 87%"}, {"frequency_cm-1": 191, "symmetry": "Bg", "allowed_in": "Raman", "gruneisen_parameter": 0.5, "slope_cm-1_per_GPa": 2.0, "kinetic_energy_and_motion": "S 89%"}, {"frequency_cm-1": 195, "symmetry": "Au", "allowed_in": "infrared", "gruneisen_parameter": 0.83, "slope_cm-1_per_GPa": 3.3, "kinetic_energy_and_motion": "S 87%"}, {"frequency_cm-1": 198, "symmetry": "Ag", "allowed_in": "Raman", "gruneisen_parameter": 0.99, "slope_cm-1_per_GPa": 4.0, "kinetic_energy_and_motion": "S 97%"}, {"frequency_cm-1": 199, "symmetry": "Bu", "allowed_in": "infrared", "gruneisen_parameter": 0.77, "slope_cm-1_per_GPa": 3.2, "kinetic_energy_and_motion": "S 92%"}, {"frequency_cm-1": 211, "symmetry": "Au", "allowed_in": "infrared", "gruneisen_parameter": 1.02, "slope_cm-1_per_GPa": 4.4, "kinetic_energy_and_motion": "S 94%"}, {"frequency_cm-1": 226, "symmetry": "Bu", "allowed_in": "infrared", "gruneisen_parameter": 0.69, "slope_cm-1_per_GPa": 3.2, "kinetic_energy_and_motion": "S 90%"}, {"frequency_cm-1": 232, "symmetry": "Ag", "allowed_in": "Raman", "gruneisen_parameter": 0.73, "slope_cm-1_per_GPa": 3.5, "kinetic_energy_and_motion": "S 93%"}, {"frequency_cm-1": 239, "symmetry": "Bg", "allowed_in": "Raman", "gruneisen_parameter": 0.36, "slope_cm-1_per_GPa": 1.8, "kinetic_energy_and_motion": "S 91%"}, {"frequency_cm-1": 240, "symmetry": "Ag", "allowed_in": "Raman", "gruneisen_parameter": 0.27, "slope_cm-1_per_GPa": 1.4, "kinetic_energy_and_motion": "S 89%"}, {"frequency_cm-1": 242, "symmetry": "Bu", "allowed_in": "infrared", "gruneisen_parameter": 0.94, "slope_cm-1_per_GPa": 4.7, "kinetic_energy_and_motion": "S 89%"}, {"frequency_cm-1": 243, "symmetry": "Au", "allowed_in": "infrared", "gruneisen_parameter": 0.35, "slope_cm-1_per_GPa": 1.7, "kinetic_energy_and_motion": "S 93%"}, {"frequency_cm-1": 254, "symmetry": "Au", "allowed_in": "infrared", "gruneisen_parameter": 0.59, "slope_cm-1_per_GPa": 3.1, "kinetic_energy_and_motion": "S 90%"}, {"frequency_cm-1": 255, "symmetry": "Bg", "allowed_in": "Raman", "gruneisen_parameter": 0.4, "slope_cm-1_per_GPa": 2.1, "kinetic_energy_and_motion": "S 89%"}, {"frequency_cm-1": 258, "symmetry": "Ag", "allowed_in": "Raman", "gruneisen_parameter": 0.27, "slope_cm-1_per_GPa": 1.4, "kinetic_energy_and_motion": "S 83%, B 17%"}, {"frequency_cm-1": 266, "symmetry": "Bu", "allowed_in": "infrared", "gruneisen_parameter": 0.43, "slope_cm-1_per_GPa": 2.4, "kinetic_energy_and_motion": "S 95%"}, {"frequency_cm-1": 280, "symmetry": "Ag", "allowed_in": "Raman", "gruneisen_parameter": 0.3, "slope_cm-1_per_GPa": 1.8, "kinetic_energy_and_motion": "S 94%"}, {"frequency_cm-1": 289, "symmetry": "Au", "allowed_in": "infrared", "gruneisen_parameter": 0.35, "slope_cm-1_per_GPa": 2.1, "kinetic_energy_and_motion": "S 91%"}, {"frequency_cm-1": 291, "symmetry": "Bg", "allowed_in": "Raman", "gruneisen_parameter": 0.38, "slope_cm-1_per_GPa": 2.3, "kinetic_energy_and_motion": "S 91%"}, {"frequency_cm-1": 298, "symmetry": "Bu", "allowed_in": "infrared", "gruneisen_parameter": 0.29, "slope_cm-1_per_GPa": 1.8, "kinetic_energy_and_motion": "S 91%"}, {"frequency_cm-1": 302, "symmetry": "Bu", "allowed_in": "infrared", "gruneisen_parameter": 0.37, "slope_cm-1_per_GPa": 2.3, "kinetic_energy_and_motion": "S 88%"}, {"frequency_cm-1": 312, "symmetry": "Bg", "allowed_in": "Raman", "gruneisen_parameter": 0.1, "slope_cm-1_per_GPa": 0.7, "kinetic_energy_and_motion": "S 91%"}, {"frequency_cm-1": 313, "symmetry": "Ag", "allowed_in": "Raman", "gruneisen_parameter": 0.52, "slope_cm-1_per_GPa": 3.3, "kinetic_energy_and_motion": "S 90%"}, {"frequency_cm-1": 318, "symmetry": "Bg", "allowed_in": "Raman", "gruneisen_parameter": 0.36, "slope_cm-1_per_GPa": 2.4, "kinetic_energy_and_motion": "S 95%"}, {"frequency_cm-1": 321, "symmetry": "Au", "allowed_in": "infrared", "gruneisen_parameter": 0.24, "slope_cm-1_per_GPa": 1.6, "kinetic_energy_and_motion": "S 93%"}, {"frequency_cm-1": 339, "symmetry": "Ag", "allowed_in": "Raman", "gruneisen_parameter": 0.16, "slope_cm-1_per_GPa": 1.1, "kinetic_energy_and_motion": "S 94%"}, {"frequency_cm-1": 356, "symmetry": "Au", "allowed_in": "infrared", "gruneisen_parameter": 0.41, "slope_cm-1_per_GPa": 3.0, "kinetic_energy_and_motion": "S 93%"}, {"frequency_cm-1": 383, "symmetry": "Bg", "allowed_in": "Raman", "gruneisen_parameter": 0.37, "slope_cm-1_per_GPa": 2.9, "kinetic_energy_and_motion": "S 96%"}, {"frequency_cm-1": 394, "symmetry": "Bu", "allowed_in": "infrared", "gruneisen_parameter": 0.31, "slope_cm-1_per_GPa": 2.5, "kinetic_energy_and_motion": "S 98%"}, {"frequency_cm-1": 396, "symmetry": "Ag", "allowed_in": "Raman", "gruneisen_parameter": 0.27, "slope_cm-1_per_GPa": 2.2, "kinetic_energy_and_motion": "S 97%"}, {"frequency_cm-1": 410, "symmetry": "Bg", "allowed_in": "Raman", "gruneisen_parameter": 0.37, "slope_cm-1_per_GPa": 3.1, "kinetic_energy_and_motion": "S 95%"}, {"frequency_cm-1": 410, "symmetry": "Au", "allowed_in": "infrared", "gruneisen_parameter": 0.37, "slope_cm-1_per_GPa": 3.1, "kinetic_energy_and_motion": "S 95%"}, {"frequency_cm-1": 429, "symmetry": "Bu", "allowed_in": "infrared", "gruneisen_parameter": 0.41, "slope_cm-1_per_GPa": 3.6, "kinetic_energy_and_motion": "S 98%"}, {"frequency_cm-1": 431, "symmetry": "Au", "allowed_in": "infrared", "gruneisen_parameter": 0.67, "slope_cm-1_per_GPa": 6.0, "kinetic_energy_and_motion": "S 98%"}, {"frequency_cm-1": 431, "symmetry": "Ag", "allowed_in": "Raman", "gruneisen_parameter": 0.45, "slope_cm-1_per_GPa": 4.0, "kinetic_energy_and_motion": "S 98%"}, {"frequency_cm-1": 433, "symmetry": "Bg", "allowed_in": "Raman", "gruneisen_parameter": 0.68, "slope_cm-1_per_GPa": 6.1, "kinetic_energy_and_motion": "S 98%"}, {"frequency_cm-1": 514, "symmetry": "Bg", "allowed_in": "Raman", "gruneisen_parameter": 0.12, "slope_cm-1_per_GPa": 1.3, "kinetic_energy_and_motion": "B 88%; stretches B–S"}, {"frequency_cm-1": 517, "symmetry": "Ag", "allowed_in": "Raman", "gruneisen_parameter": 0.09, "slope_cm-1_per_GPa": 1.0, "kinetic_energy_and_motion": "B 88%; stretches B–S"}, {"frequency_cm-1": 585, "symmetry": "Au", "allowed_in": "infrared", "gruneisen_parameter": 0.29, "slope_cm-1_per_GPa": 3.5, "kinetic_energy_and_motion": "B 81%, S 19%; stretches B–S"}, {"frequency_cm-1": 602, "symmetry": "Bu", "allowed_in": "infrared", "gruneisen_parameter": 0.56, "slope_cm-1_per_GPa": 6.9, "kinetic_energy_and_motion": "B 81%, S 18%; stretches B–S"}, {"frequency_cm-1": 610, "symmetry": "Ag", "allowed_in": "Raman", "gruneisen_parameter": 1.03, "slope_cm-1_per_GPa": 12.9, "kinetic_energy_and_motion": "B 81%, S 19%; stretches B–S"}, {"frequency_cm-1": 612, "symmetry": "Au", "allowed_in": "infrared", "gruneisen_parameter": 0.38, "slope_cm-1_per_GPa": 4.7, "kinetic_energy_and_motion": "B 83%, S 17%; stretches B–S"}, {"frequency_cm-1": 617, "symmetry": "Bu", "allowed_in": "infrared", "gruneisen_parameter": 0.55, "slope_cm-1_per_GPa": 6.9, "kinetic_energy_and_motion": "B 82%, S 18%; stretches B–S"}, {"frequency_cm-1": 627, "symmetry": "Bg", "allowed_in": "Raman", "gruneisen_parameter": 0.86, "slope_cm-1_per_GPa": 11.1, "kinetic_energy_and_motion": "B 81%, S 19%; stretches B–S"}, {"frequency_cm-1": 634, "symmetry": "Au", "allowed_in": "infrared", "gruneisen_parameter": 0.79, "slope_cm-1_per_GPa": 10.3, "kinetic_energy_and_motion": "B 83%, S 17%; stretches B–S"}, {"frequency_cm-1": 640, "symmetry": "Bu", "allowed_in": "infrared", "gruneisen_parameter": 0.33, "slope_cm-1_per_GPa": 4.4, "kinetic_energy_and_motion": "B 85%; stretches B–S"}, {"frequency_cm-1": 650, "symmetry": "Ag", "allowed_in": "Raman", "gruneisen_parameter": 0.57, "slope_cm-1_per_GPa": 7.7, "kinetic_energy_and_motion": "B 81%, S 19%; stretches B–S"}, {"frequency_cm-1": 658, "symmetry": "Bu", "allowed_in": "infrared", "gruneisen_parameter": 0.51, "slope_cm-1_per_GPa": 6.9, "kinetic_energy_and_motion": "B 84%, S 16%; stretches B–S"}, {"frequency_cm-1": 660, "symmetry": "Au", "allowed_in": "infrared", "gruneisen_parameter": 0.46, "slope_cm-1_per_GPa": 6.3, "kinetic_energy_and_motion": "B 88%; stretches B–S"}, {"frequency_cm-1": 666, "symmetry": "Bg", "allowed_in": "Raman", "gruneisen_parameter": 0.47, "slope_cm-1_per_GPa": 6.4, "kinetic_energy_and_motion": "B 83%, S 17%; stretches B–S"}, {"frequency_cm-1": 676, "symmetry": "Bg", "allowed_in": "Raman", "gruneisen_parameter": 0.48, "slope_cm-1_per_GPa": 6.7, "kinetic_energy_and_motion": "B 91%; stretches B–S"}, {"frequency_cm-1": 677, "symmetry": "Ag", "allowed_in": "Raman", "gruneisen_parameter": 0.3, "slope_cm-1_per_GPa": 4.2, "kinetic_energy_and_motion": "B 91%; stretches B–S"}, {"frequency_cm-1": 698, "symmetry": "Au", "allowed_in": "infrared", "gruneisen_parameter": 0.65, "slope_cm-1_per_GPa": 9.3, "kinetic_energy_and_motion": "B 93%; stretches B–S"}, {"frequency_cm-1": 708, "symmetry": "Bg", "allowed_in": "Raman", "gruneisen_parameter": 0.56, "slope_cm-1_per_GPa": 8.1, "kinetic_energy_and_motion": "B 95%; stretches B–S"}, {"frequency_cm-1": 745, "symmetry": "Bu", "allowed_in": "infrared", "gruneisen_parameter": 0.51, "slope_cm-1_per_GPa": 7.8, "kinetic_energy_and_motion": "B 85%, S 15%; stretches B–S"}, {"frequency_cm-1": 746, "symmetry": "Ag", "allowed_in": "Raman", "gruneisen_parameter": 0.49, "slope_cm-1_per_GPa": 7.5, "kinetic_energy_and_motion": "B 86%; stretches B–S"}, {"frequency_cm-1": 757, "symmetry": "Au", "allowed_in": "infrared", "gruneisen_parameter": 0.47, "slope_cm-1_per_GPa": 7.4, "kinetic_energy_and_motion": "B 85%; stretches B–S"}, {"frequency_cm-1": 759, "symmetry": "Bg", "allowed_in": "Raman", "gruneisen_parameter": 0.47, "slope_cm-1_per_GPa": 7.3, "kinetic_energy_and_motion": "B 85%, S 15%; stretches B–S"}, {"frequency_cm-1": 775, "symmetry": "Ag", "allowed_in": "Raman", "gruneisen_parameter": 0.44, "slope_cm-1_per_GPa": 7.1, "kinetic_energy_and_motion": "B 88%; stretches B–S"}, {"frequency_cm-1": 777, "symmetry": "Bu", "allowed_in": "infrared", "gruneisen_parameter": 0.45, "slope_cm-1_per_GPa": 7.2, "kinetic_energy_and_motion": "B 87%; stretches B–S"}], "bulk_modulus_GPa": 49, "percent_change_of_axes_for_1_percent_of_volume": {"a": 0.35, "b": 0.22, "c": 0.29}}, "ground_state": {"method": "r²SCAN", "program": "dft", "energy_above_hull_meV_per_atom": 0, "magnetic_order": "none"}, "notes_on_the_results": {"notes": ["A separate calculation of its harmonic spectrum, by frozen waves, found no imaginary mode at its own wavevectors."]}, "run_times": {"this_property": ["r²SCAN relaxation in a fixed cell, 9 runs (28 atoms, 80 k-points): from 21 s (3 steps) to 37 s (5 steps) on 16 vCPUs (AMD EPYC), summing to 4.3 min.", "r²SCAN DFPT Γ-point phonons with their ground state, 3 runs (28 atoms, 20 k-points): 55 to 58 s each on 16 vCPUs (AMD EPYC), summing to 2.8 min.", "Together these used 1.9 vCPU-hours."]}}